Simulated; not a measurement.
{"property": "formation energy and charge levels of a defect in a 2D semiconductor or insulator", "host": "monolayer WS₂ (2H)", "formula": "WS2", "defect": "an adatom of Be", "symbol": "Be_ad", "series": ["Adatoms on monolayer WS₂, with what is put in changing", "Monolayers with Be as an adatom, with the host changing"], "method": "Plane-wave PAW DFT in our DFT code, on a free-standing monolayer that repeats only in its plane, with no symmetry and no vibrations. r²SCAN+rVV10 made 106 rough relaxations in a cell of 48 sites at one k-point, from different sites, remade bonds, random moves and net spins, and from the lowest neutral shapes among 120 relaxations in a learned potential. The search had no starts from the learned potential PET-MAD. In 3,051 other cases its starts gave a neutral form over 0.1 eV (4% of a typical gap) below the other first starts' in 1.0%, and such a form of another defect in 2.4%. That test covered only neutral states. r²SCAN+rVV10 relaxed the lowest few at each charge in the main cell of 108 sites at Γ, and HSE06, which has no dispersion here, relaxed the lowest few of those, and each charge's shape at the next. r²SCAN+rVV10 also tried HSE06's lowest. rev-vdW-DF2 relaxed only r²SCAN+rVV10's lowest, or failing that HSE06's. Each of these three functionals has its own lattice, which is held. Forces were brought under 0.025 eV/Å. The charges from −2 to +2 were tried. The screened hybrid is a single point on HSE06's structure. It is r²SCAN with a share of exact exchange that follows the sheet's calculated screening, from 7% at short range to 100% at long range. Spin–orbit coupling is only in the values that name it, which are single points with any moment along the normal. Each listed charge's lowest state in the main cell was tested by our DFT code's search for lower electronic states. A charged cell is corrected to a lone defect by our own form of the dielectric-slab correction (after Komsa and others, Phys. Rev. X 4, 031044), with r²SCAN+rVV10's static polarisabilities and the far atoms' potentials.", "lab_check_and_known_error": "This kind missed its lab check for levels, sites and ionisation energies, and passed it for the type of doping. The levels were measured by tunnelling in Mo and W dichalcogenides on substrates, while these sheets are free, and are themselves uncertain by 0.1 to 0.35 eV. With spin–orbit shifts added, HSE06's one-electron levels missed 21 measured depths by 0.30 eV on average (14% of the gap, against a mark of 10%), mostly by being shallower, and ordered 87% of clearly different pairs rightly. Its charge transition levels missed 12 by 0.29 eV (15%), the screened hybrid's by 0.27 (14%), and both ordered only 55% rightly. HSE06 had the measured type of doping in 24 of 26 cases, and the site, shape or spin in 10 of 14, some of them measured on thicker crystals, and two hosts' ionisation energies missed by 3% on average. Before doubtful measurements were set aside those were 25 of 29, 10 of 15 and, for three hosts, 6%. No formation energy was checked against a measurement. In r²SCAN+rVV10, and mostly in Mo and W dichalcogenides, a cell about twice as large moved formation energies and levels by 0.02 eV on average (under 1% of the mean energy or gap), though a shallow carrier's can move by 0.2. In that functional VASP repeated 49 formation energies to 0.02 eV on average (0.7% of their mean size), and 99 levels to under 0.01 eV (0.3% of the gap). In 59 cases from across this kind, a search with three times the starts found an HSE06 state that was over 0.1 eV lower (4% of a typical gap) at 10 of 195 charges, by up to 0.85 eV, though at none in a Mo or W dichalcogenide.", "definitions": "A defect counts as named while its guests stay near their sites and no other atom leaves its own by most of a bond. Other defects of the same atoms, such as swaps, weren't searched in full. Charge transition levels are thermodynamic, between the lowest shapes and spins found at each charge, and include the weakly screened energy of charging a sheet in vacuum. Of the band gaps, only the screened hybrid's and G₀W₀'s have that energy too, so a level just beyond another method's edge (a negative depth) can be inside a free sheet's gap. The screened hybrid's depths can be a few tenths of an eV too large, as its gap is mostly wider than G₀W₀'s and lacks spin–orbit coupling. A substrate or a dielectric would narrow the gap, and make donors and acceptors shallower. A carrier spreads over the cell if its mean weight on the outer half of the atoms is over 60% of that on all. A charge that is only such a carrier isn't counted, and a method that doesn't hold a charge has no value for its levels. A defect that is positive at mid-gap acts as a donor, and one that is negative as an acceptor, while a neutral one may still be a deep trap. There two charges are given where a level lies within 0.1 eV, and a neutral defect's spread carrier counts as given up. The screening length is 2π times the in-plane polarisability. One-electron levels are Kohn–Sham eigenvalues above that method's valence band, aligned by the far atoms with no charge correction. They're among the ten bands on either side of the last filled one, less those that spread over the cell. Without spin or spin–orbit coupling each holds two electrons. HSE06's solid reservoirs have r²SCAN+rVV10's cells, which are scaled to its own minimum unless they hold layers, chains or molecules. In a limit that is rich in one of the host's elements, the monolayer sets the other's, and no further compound is considered. A method in which the monolayer is unstable against its elements has no such limits. Heights count from the bent sheet, and nearest atoms are in Å from the defect's middle, with z along the normal. Moments are Hirshfeld's. A small v is a vacancy.", "notes": ["In r²SCAN+rVV10 the level to the charge -2 lies well inside the conduction band, and isn't listed.", "In the screened hybrid the charge -1 is stable over less than 0.15 eV, which is within the method's error."], "host_values": {"lattice_constants_Å": {"HSE06": [3.159], "r²SCAN+rVV10": [3.17], "rev-vdW-DF2": [3.173]}, "bonds_in_HSE06_Å": {"W–S": [2.4]}, "band_gap_eV": {"HSE06": 2.36, "screened hybrid": 2.93, "r²SCAN+rVV10": 1.97, "rev-vdW-DF2": 1.86, "r²SCAN+rVV10 with spin–orbit coupling": 1.71, "G₀W₀ from r²SCAN, on HSE06's structure": 2.7}, "valence_band_from_the_vacuum_eV": {"HSE06": -6.11, "screened hybrid": -6.43, "r²SCAN+rVV10": -5.95, "rev-vdW-DF2": -5.93, "r²SCAN+rVV10 with spin–orbit coupling": -5.72}, "static_screening_length_in_r²SCAN+rVV10_Å": 37.7, "formation_energy_eV_per_formula_unit": {"HSE06": -2.74, "r²SCAN+rVV10": -2.55, "rev-vdW-DF2": -2.49}}, "formation_energy_when_neutral_eV": {"from hcp Be": {"HSE06": 2.8, "r²SCAN+rVV10": 2.81, "rev-vdW-DF2": 2.68}}, "energy_released_as_the_free_neutral_atom_joins_the_sheet_eV": {"HSE06": 0.89, "r²SCAN+rVV10": 1.08, "rev-vdW-DF2": 0.94}, "charge_with_the_Fermi_level_at_mid_gap": {"HSE06": "+1", "screened hybrid": "+1", "r²SCAN+rVV10": "+1", "rev-vdW-DF2": "+1"}, "charges_stable_within_the_gap": {"HSE06": [2, 1, 0], "screened hybrid": [2, 1, 0, -1]}, "charge_transition_levels": [{"transition": "(+2/+1)", "from_the_vacuum_eV": {"HSE06": -5.96, "screened hybrid": -6.04, "r²SCAN+rVV10": -6.07, "rev-vdW-DF2": -6.14, "r²SCAN+rVV10 with spin–orbit coupling": -6.07}, "above_the_valence_band_eV": {"HSE06": 0.16, "screened hybrid": 0.39, "r²SCAN+rVV10": -0.12, "rev-vdW-DF2": -0.22, "r²SCAN+rVV10 with spin–orbit coupling": -0.35}, "below_the_conduction_band_eV": {"HSE06": 2.2, "screened hybrid": 2.54, "r²SCAN+rVV10": 2.1, "rev-vdW-DF2": 2.08, "r²SCAN+rVV10 with spin–orbit coupling": 2.06}}, {"transition": "(+1/0)", "from_the_vacuum_eV": {"HSE06": -4.78, "screened hybrid": -4.71, "r²SCAN+rVV10": -4.69, "rev-vdW-DF2": -4.83, "r²SCAN+rVV10 with spin–orbit coupling": -4.69}, "above_the_valence_band_eV": {"HSE06": 1.33, "screened hybrid": 1.72, "r²SCAN+rVV10": 1.26, "rev-vdW-DF2": 1.1, "r²SCAN+rVV10 with spin–orbit coupling": 1.03}, "below_the_conduction_band_eV": {"HSE06": 1.03, "screened hybrid": 1.21, "r²SCAN+rVV10": 0.71, "rev-vdW-DF2": 0.76, "r²SCAN+rVV10 with spin–orbit coupling": 0.68}}, {"transition": "(0/-1)", "from_the_vacuum_eV": {"HSE06": -3.47, "screened hybrid": -3.55, "r²SCAN+rVV10": -3.64, "rev-vdW-DF2": -3.8, "r²SCAN+rVV10 with spin–orbit coupling": -3.67}, "above_the_valence_band_eV": {"HSE06": 2.65, "screened hybrid": 2.88, "r²SCAN+rVV10": 2.31, "rev-vdW-DF2": 2.13, "r²SCAN+rVV10 with spin–orbit coupling": 2.05}, "below_the_conduction_band_eV": {"HSE06": -0.29, "screened hybrid": 0.05, "r²SCAN+rVV10": -0.34, "rev-vdW-DF2": -0.27, "r²SCAN+rVV10 with spin–orbit coupling": -0.34}}], "agreement_of_the_methods": "HSE06, r²SCAN+rVV10 and rev-vdW-DF2 agree on the sign of the formation energy from the elements, and span 0.13 eV, or 5% of the largest. HSE06, screened hybrid, r²SCAN+rVV10 and rev-vdW-DF2 agree on its charge at mid-gap. From the vacuum, the 4 functionals' (+2/+1) levels span 0.18 eV, or 8% of HSE06's gap. From the vacuum, the 4 functionals' (+1/0) levels span 0.14 eV, or 6% of HSE06's gap. From the vacuum, the 4 functionals' (0/-1) levels span 0.33 eV, or 14% of HSE06's gap.", "states": [{"charge": 2, "method": "HSE06", "net_spin_μB": 0, "structure": "One Be lies 0.80 Å beyond the sheet's outer plane of atoms, in line with a site of W along the normal, with 3 S at 2.01 Å and 1 W at 2.41 Å.", "Bader_charges_e": ["Be +1.64"], "one_electron_levels_in_the_gap_eV": {"HSE06": ["1.51: empty, 38% on W, 35% on S, 28% on Be", "2.23 (×2): empty, 54% on W, 42% on S", "2.35 (×2): empty, 51% on W, 47% on S"], "r²SCAN+rVV10 with spin–orbit coupling": ["0.92 (×2): empty", "1.45 (×4): empty", "1.70 (×2): empty"]}, "charge_correction_eV": 3.29, "nearest_atoms": ["Be 0.00 0.00 2.37", "S 0.00 1.85 1.60", "S 1.60 -0.92 1.60", "S -1.60 -0.92 1.60", "W 0.00 0.00 -0.04"], "next_states_found": [{"higher_by_eV": {"HSE06": 0.09}, "net_spin_μB": 0, "structure": "One Be lies 0.28 Å beyond the sheet's outer plane of atoms, in a hollow, with 3 S at 1.95 Å and 3 W at 2.59 Å."}]}, {"charge": 1, "method": "HSE06", "net_spin_μB": 1, "structure": "One Be lies 0.87 Å beyond the sheet's outer plane of atoms, in line with a site of W along the normal, with 3 S at 2.04 Å and 1 W at 2.45 Å.", "largest_moments_μB": ["Be 0.32", "W 0.10", "S 0.06", "S 0.06", "S 0.06"], "Bader_charges_e": ["Be +1.41"], "one_electron_levels_in_the_gap_eV": {"HSE06": ["1.24: up, filled, 34% on W, 33% on Be, 33% on S", "2.11: down, empty, 49% on W, 36% on S, 15% on Be"], "r²SCAN+rVV10 with spin–orbit coupling": ["0.85: filled", "1.48: empty", "1.62 (×2): empty", "1.66: empty"]}, "charge_correction_eV": 0.82, "nearest_atoms": ["Be 0.00 0.00 2.46", "S -1.62 -0.93 1.64", "S 1.62 -0.93 1.64", "S 0.00 1.87 1.64", "W 0.00 0.00 0.01"]}, {"charge": 0, "method": "HSE06", "net_spin_μB": 0, "structure": "One Be lies 0.36 Å beyond the sheet's outer plane of atoms, in a hollow, with 3 S at 1.91 and 2.09 (×2) Å and 1 W at 2.25 Å. Of the host's atoms, these have drawn apart: S–W from 2.40 to 3.41 Å.", "Bader_charges_e": ["Be +1.61"], "one_electron_levels_in_the_gap_eV": {"HSE06": ["0.68: filled, 53% on W, 36% on S, 11% on Be"], "r²SCAN+rVV10 with spin–orbit coupling": ["0.58 (×2): filled"]}, "nearest_atoms": ["Be 0.00 0.00 1.94", "S -1.64 -0.95 2.12", "S 0.37 2.01 1.49", "S 1.93 -0.68 1.49", "W 0.49 0.28 -0.24", "W -2.79 0.17 0.15", "W -1.25 -2.51 0.15", "S -2.79 2.06 1.62", "S 0.39 -3.44 1.62", "S -1.25 -0.72 -1.46"], "next_states_found": [{"higher_by_eV": {"HSE06": 0.22}, "net_spin_μB": 0, "structure": "One Be lies 0.82 Å beyond the sheet's outer plane of atoms, in line with a site of W along the normal, with 3 S at 2.01 Å and 1 W at 2.39 Å."}, {"higher_by_eV": {"HSE06": 0.39}, "net_spin_μB": 2, "structure": "One Be lies 0.77 Å beyond the sheet's outer plane of atoms, in line with a site of W along the normal, with 3 S at 2.00 (×2) and 2.05 Å and 1 W at 2.40 Å."}]}, {"charge": -1, "method": "HSE06", "net_spin_μB": 1, "structure": "One Be lies 0.36 Å beyond the sheet's outer plane of atoms, in a hollow, with 3 S at 1.89 and 2.12 (×2) Å and 1 W at 2.26 Å. Of the host's atoms, these have drawn apart: S–W from 2.40 to 3.49 Å.", "largest_moments_μB": ["W 0.14", "W 0.13", "W 0.11", "W 0.11", "W 0.06"], "Bader_charges_e": ["Be +1.61"], "one_electron_levels_in_the_gap_eV": {"HSE06": ["0.63: up, filled, 55% on W, 36% on S, 10% on Be", "1.94: up, filled, 58% on W, 39% on S", "0.22: down, filled, 63% on W, 36% on S", "0.65: down, filled, 55% on W, 36% on S, 10% on Be"], "r²SCAN+rVV10 with spin–orbit coupling": ["0.60 (×2): filled", "1.56: filled"]}, "charge_correction_eV": 0.77, "nearest_atoms": ["Be 0.00 0.00 1.95", "S -1.61 -0.93 2.27", "S 0.41 2.03 1.50", "S 1.96 -0.66 1.50", "W 0.50 0.29 -0.24", "W -2.67 0.13 0.16", "W -1.22 -2.38 0.16", "S -2.74 2.05 1.60", "S 0.41 -3.40 1.60"], "next_states_found": [{"higher_by_eV": {"HSE06": 0.24}, "net_spin_μB": 1, "structure": "One Be lies 0.77 Å beyond the sheet's outer plane of atoms, in line with a site of W along the normal, with 3 S at 1.98 (×2) and 2.03 Å and 1 W at 2.36 Å."}]}], "lowest_neutral_shapes_of_the_search": [{"method": "r²SCAN+rVV10, roughly, in the small cell", "above_the_lowest_eV": 0.0, "net_spin_μB": 0, "structure": "One Be lies 0.37 Å beyond the sheet's outer plane of atoms, in a hollow, with 3 S at 1.91 and 2.09 (×2) Å and 1 W at 2.26 Å. Of the host's atoms, these have drawn apart: S–W from 2.41 to 3.41 Å."}, {"method": "r²SCAN+rVV10, roughly, in the small cell", "above_the_lowest_eV": 0.12, "net_spin_μB": 0, "structure": "One Be lies 0.85 Å beyond the sheet's outer plane of atoms, in line with a site of W along the normal, with 3 S at 2.02 Å and 1 W at 2.42 Å."}, {"method": "r²SCAN+rVV10, roughly, in the small cell", "above_the_lowest_eV": 0.26, "net_spin_μB": 0, "structure": "One Be lies 0.13 Å beyond the sheet's outer plane of atoms, bridging two atoms, with 3 S at 1.90, 2.01 and 2.25 Å and 3 W at 2.36, 2.50 and 2.90 Å. Of the host's atoms, these have drawn apart: S–W from 2.41 to 3.38 Å."}, {"method": "r²SCAN+rVV10, roughly, in the small cell", "above_the_lowest_eV": 0.56, "net_spin_μB": 2, "structure": "One Be lies 0.39 Å beyond the sheet's outer plane of atoms, in a hollow, with 3 S at 1.93, 1.95 and 1.99 Å and 3 W at 2.60, 2.66 and 2.69 Å."}], "run_times": ["r²SCAN+rVV10 single point in our DFT code (48 atoms): 13 s on 4 vCPUs (AMD EPYC).", "r²SCAN+rVV10 rough relaxations of the search, up to eight in turn, in our DFT code, 20 runs (49 atoms): 78 to 1,125 s each on 4 vCPUs (AMD EPYC 9755).", "relaxations with a learned potential, and not DFT (49 atoms): 10 s on one shared H100.", "r²SCAN+rVV10 single point in our DFT code, 6 runs (108 to 109 atoms): 21 to 96 s each on 16 vCPUs (AMD EPYC, AMD EPYC 9755, Intel Xeon 6975P-C, Intel Xeon Platinum 8375C).", "r²SCAN+rVV10 relaxation in our DFT code, 16 runs (109 atoms): 64 to 260 s each on 16 vCPUs (AMD EPYC 9755, Intel Xeon 6975P-C).", "HSE06 single point in our DFT code (108 atoms): 15 s on one H200.", "HSE06 relaxation in our DFT code, 11 runs (109 atoms): 12 to 31 s each on one H100.", "HSE06 search for a lower electronic state in our DFT code, 5 runs (109 atoms): 31 to 39 s each on one H100.", "r²SCAN+rVV10 search for a lower electronic state in our DFT code, 7 runs (109 atoms): 219 to 469 s each on 16 vCPUs (AMD EPYC 9755).", "screened hybrid single point in our DFT code (108 atoms): 20 s on one H200.", "screened hybrid single point with a search for a lower electronic state in our DFT code, 4 runs (109 atoms): 33 to 83 s each on one H100.", "rev-vdW-DF2 single point in our DFT code (108 atoms): 19 s on 16 vCPUs (AMD EPYC).", "rev-vdW-DF2 relaxation with a search for a lower electronic state in our DFT code, 4 runs (109 atoms): 84 to 313 s each on 16 vCPUs (AMD EPYC 9755, Intel Xeon Platinum 8488C).", "r²SCAN+rVV10 spin–orbit single point in our DFT code (108 atoms): 9 s on one H200.", "r²SCAN+rVV10 spin–orbit single point with a search for a lower electronic state in our DFT code, 4 runs (109 atoms): 15 to 48 s each on one H100."]}